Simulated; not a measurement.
{"series": "on several surfaces: first Al(OMe)₃ monomer binds at X–H and loses OMe as MeOH; and in this step the grafted group loses OMe as MeOH to another X–H", "what_changes": "the surface", "about": "These values are gathered from the members' own records, and the series may have further members that aren't given here. A pair of members is compared in the methods that have both. The methods disagree on it if two put it in opposite orders, each by more than any stated margin, and it's otherwise too close to tell if one is within that margin. Signs are counted likewise. A percentage is null where the mean size is within the margin. Agreement between methods doesn't show that they're right.", "quantities": [{"quantity": "the barrier from the lowest earlier minimum on the surface to the saddle, in eV", "methods_and_checks": [{"for": ["amorphous SiO₂ with 4.1 OH per nm²"], "about": "Plane-wave PAW DFT on slabs in VASP 6.6.1, with no zero-point terms. A learned potential proposed the structures, r²SCAN+rVV10 converged them, and any other method is a single point on those. This sort of step missed our check against measurements. Against 4 measured apparent activation energies, of silanes with silica's OH and of water with Al–CH₃, with zero-point terms added, r²SCAN+rVV10 was off by 0.27 eV on average (31% of their mean size), and too low in 2. On the same structures the error was 0.26 eV (30%) in HSE06-D3(BJ), 0.28 eV (33%) in rev-vdW-DF2, 0.48 eV (56%) in RPBE. Of 5 differences over 0.3 eV between those cases, r²SCAN+rVV10 had the right sign in 3, and was off by 0.45 eV (55%) on average. One reference was measured in supercritical CO₂, and one is our slope through two measured rates. No barrier of a metal precursor, or on a nitride, was checked. As a rough test of energies, one molecule's ligand exchanges in r²SCAN+rVV10 released this share of a whole cycle's measured heat, which includes the film's condensation: 72% for Al₂O₃. These checks, and any counts of repeated searches, are from calculations in our DFT code, another code. On our DFT code's structures for 81 cases, VASP's barriers and energies differed from that code's by a mean 0.016 eV in r²SCAN+rVV10 (1.4% of their mean size), by 0.009 eV or less in HSE06-D3(BJ) and RPBE (under 1%), and by 0.031 eV in rev-vdW-DF2 (3%). In the 38 quickest of 64 cases that were repeated whole, r²SCAN+rVV10's values differed by a median 0.013 eV (1%). But three of those searches ended with another path or site, and had values up to fourfold, or 1.5 eV, apart. RPBE has no dispersion term, so can put a state that dispersion binds, as it does a large adsorbed molecule, far too high. The methods' agreement is therefore also counted without it. A value “on a cluster” is a hybrid's on the slab, corrected to the named method on a cluster that is cut from it, and so isn't independent of that hybrid's."}, {"for": ["hydroxylated α-Al₂O₃(0001), with 15.3 bridging OH per nm²"], "about": "Plane-wave PAW DFT on slabs in VASP 6.6.1, with no zero-point terms. A learned potential proposed the structures, r²SCAN+rVV10 converged them, and any other method is a single point on those. This sort of step missed our check against measurements. Against 4 measured apparent activation energies, of silanes with silica's OH and of water with Al–CH₃, with zero-point terms added, r²SCAN+rVV10 was off by 0.27 eV on average (31% of their mean size), and too low in 2. On the same structures the error was 0.26 eV (30%) in HSE06-D3(BJ), 0.28 eV (33%) in rev-vdW-DF2, 0.48 eV (56%) in RPBE. Of 5 differences over 0.3 eV between those cases, r²SCAN+rVV10 had the right sign in 3, and was off by 0.45 eV (55%) on average. One reference was measured in supercritical CO₂, and one is our slope through two measured rates. No barrier of a metal precursor, or on a nitride, was checked. As a rough test of energies, one molecule's ligand exchanges in r²SCAN+rVV10 released this share of a whole cycle's measured heat, which includes the film's condensation: 72% for Al₂O₃. These checks, and any counts of repeated searches, are from calculations in our DFT code, another code. On our DFT code's structures for 81 cases, VASP's barriers and energies differed from that code's by a mean 0.016 eV in r²SCAN+rVV10 (1.4% of their mean size), by 0.009 eV or less in HSE06-D3(BJ) and RPBE (under 1%), and by 0.031 eV in rev-vdW-DF2 (3%). In the 38 quickest of 64 cases that were repeated whole, r²SCAN+rVV10's values differed by a median 0.013 eV (1%). But three of those searches ended with another path or site, and had values up to fourfold, or 1.5 eV, apart. RPBE has no dispersion term, so can put a state that dispersion binds, as it does a large adsorbed molecule, far too high. The methods' agreement is therefore also counted without it."}], "members": [{"member": "amorphous SiO₂ with 4.1 OH per nm²", "note": "Its first exchange was kept to paired silanols, and so may be at another site than that exchange's own record has. It lies at whichever site of one amorphous patch its own search chose, so a difference from another member can be that of their sites.", "r²SCAN+rVV10": 0.11, "CCSD(T) on a cluster": 0.23, "HSE06-D3(BJ)": 0.14, "rev-vdW-DF2": 0.08, "RPBE": 0.1, "ωB97M-V on a cluster": 0.23}, {"member": "hydroxylated α-Al₂O₃(0001), with 15.3 bridging OH per nm²", "r²SCAN+rVV10": 0.37, "HSE06-D3(BJ)": 0.38, "rev-vdW-DF2": 0.34, "RPBE": 0.37}], "agreement": {"margin": 0.03, "all methods but CCSD(T) on a cluster and RPBE and ωB97M-V on a cluster": {"on_each_member's_sign": {"agree": 2, "disagree": 0}, "on_each_pair's_order": {"agree": 1, "disagree": 0}}, "all methods": {"on_each_member's_sign": {"agree": 2, "disagree": 0}, "on_each_pair's_order": {"agree": 1, "disagree": 0}}, "HSE06-D3(BJ) against r²SCAN+rVV10": {"on_each_member's_sign": {"agree": 2, "disagree": 0}, "on_each_pair's_order": {"agree": 1, "disagree": 0}, "mean_difference": 0.02, "mean_absolute_difference_as_percent_of_the_mean_size": 8.3, "mean_absolute_difference_in_changes_between_members_as_percent_of_their_mean_size": 7.7}, "rev-vdW-DF2 against r²SCAN+rVV10": {"on_each_member's_sign": {"agree": 2, "disagree": 0}, "on_each_pair's_order": {"agree": 1, "disagree": 0}, "mean_difference": -0.03, "mean_absolute_difference_as_percent_of_the_mean_size": 12.5, "mean_absolute_difference_in_changes_between_members_as_percent_of_their_mean_size": 0.0}, "RPBE against r²SCAN+rVV10": {"on_each_member's_sign": {"agree": 2, "disagree": 0}, "on_each_pair's_order": {"agree": 1, "disagree": 0}, "mean_difference": -0.005, "mean_absolute_difference_as_percent_of_the_mean_size": 2.1, "mean_absolute_difference_in_changes_between_members_as_percent_of_their_mean_size": 3.8}}}, {"quantity": "the largest rise on the whole way from the reactants to the products, any desorption included, in eV", "methods_and_checks": [{"for": ["amorphous SiO₂ with 4.1 OH per nm²"], "about": "Plane-wave PAW DFT on slabs in VASP 6.6.1, with no zero-point terms. A learned potential proposed the structures, r²SCAN+rVV10 converged them, and any other method is a single point on those. This sort of step missed our check against measurements. Against 4 measured apparent activation energies, of silanes with silica's OH and of water with Al–CH₃, with zero-point terms added, r²SCAN+rVV10 was off by 0.27 eV on average (31% of their mean size), and too low in 2. On the same structures the error was 0.26 eV (30%) in HSE06-D3(BJ), 0.28 eV (33%) in rev-vdW-DF2, 0.48 eV (56%) in RPBE. Of 5 differences over 0.3 eV between those cases, r²SCAN+rVV10 had the right sign in 3, and was off by 0.45 eV (55%) on average. One reference was measured in supercritical CO₂, and one is our slope through two measured rates. No barrier of a metal precursor, or on a nitride, was checked. As a rough test of energies, one molecule's ligand exchanges in r²SCAN+rVV10 released this share of a whole cycle's measured heat, which includes the film's condensation: 72% for Al₂O₃. These checks, and any counts of repeated searches, are from calculations in our DFT code, another code. On our DFT code's structures for 81 cases, VASP's barriers and energies differed from that code's by a mean 0.016 eV in r²SCAN+rVV10 (1.4% of their mean size), by 0.009 eV or less in HSE06-D3(BJ) and RPBE (under 1%), and by 0.031 eV in rev-vdW-DF2 (3%). In the 38 quickest of 64 cases that were repeated whole, r²SCAN+rVV10's values differed by a median 0.013 eV (1%). But three of those searches ended with another path or site, and had values up to fourfold, or 1.5 eV, apart. RPBE has no dispersion term, so can put a state that dispersion binds, as it does a large adsorbed molecule, far too high. The methods' agreement is therefore also counted without it. A value “on a cluster” is a hybrid's on the slab, corrected to the named method on a cluster that is cut from it, and so isn't independent of that hybrid's."}, {"for": ["hydroxylated α-Al₂O₃(0001), with 15.3 bridging OH per nm²"], "about": "Plane-wave PAW DFT on slabs in VASP 6.6.1, with no zero-point terms. A learned potential proposed the structures, r²SCAN+rVV10 converged them, and any other method is a single point on those. This sort of step missed our check against measurements. Against 4 measured apparent activation energies, of silanes with silica's OH and of water with Al–CH₃, with zero-point terms added, r²SCAN+rVV10 was off by 0.27 eV on average (31% of their mean size), and too low in 2. On the same structures the error was 0.26 eV (30%) in HSE06-D3(BJ), 0.28 eV (33%) in rev-vdW-DF2, 0.48 eV (56%) in RPBE. Of 5 differences over 0.3 eV between those cases, r²SCAN+rVV10 had the right sign in 3, and was off by 0.45 eV (55%) on average. One reference was measured in supercritical CO₂, and one is our slope through two measured rates. No barrier of a metal precursor, or on a nitride, was checked. As a rough test of energies, one molecule's ligand exchanges in r²SCAN+rVV10 released this share of a whole cycle's measured heat, which includes the film's condensation: 72% for Al₂O₃. These checks, and any counts of repeated searches, are from calculations in our DFT code, another code. On our DFT code's structures for 81 cases, VASP's barriers and energies differed from that code's by a mean 0.016 eV in r²SCAN+rVV10 (1.4% of their mean size), by 0.009 eV or less in HSE06-D3(BJ) and RPBE (under 1%), and by 0.031 eV in rev-vdW-DF2 (3%). In the 38 quickest of 64 cases that were repeated whole, r²SCAN+rVV10's values differed by a median 0.013 eV (1%). But three of those searches ended with another path or site, and had values up to fourfold, or 1.5 eV, apart. RPBE has no dispersion term, so can put a state that dispersion binds, as it does a large adsorbed molecule, far too high. The methods' agreement is therefore also counted without it."}], "members": [{"member": "amorphous SiO₂ with 4.1 OH per nm²", "note": "Its first exchange was kept to paired silanols, and so may be at another site than that exchange's own record has. It lies at whichever site of one amorphous patch its own search chose, so a difference from another member can be that of their sites.", "r²SCAN+rVV10": 1.78, "CCSD(T) on a cluster": 1.7, "HSE06-D3(BJ)": 1.7, "rev-vdW-DF2": 1.64, "RPBE": 1.35, "ωB97M-V on a cluster": 1.67}, {"member": "hydroxylated α-Al₂O₃(0001), with 15.3 bridging OH per nm²", "r²SCAN+rVV10": 0.75, "HSE06-D3(BJ)": 0.72, "rev-vdW-DF2": 0.7, "RPBE": 0.37}], "agreement": {"margin": 0.03, "all methods but CCSD(T) on a cluster and RPBE and ωB97M-V on a cluster": {"on_each_member's_sign": {"agree": 2, "disagree": 0}, "on_each_pair's_order": {"agree": 1, "disagree": 0}}, "all methods": {"on_each_member's_sign": {"agree": 2, "disagree": 0}, "on_each_pair's_order": {"agree": 1, "disagree": 0}}, "HSE06-D3(BJ) against r²SCAN+rVV10": {"on_each_member's_sign": {"agree": 2, "disagree": 0}, "on_each_pair's_order": {"agree": 1, "disagree": 0}, "mean_difference": -0.055, "mean_absolute_difference_as_percent_of_the_mean_size": 4.3, "mean_absolute_difference_in_changes_between_members_as_percent_of_their_mean_size": 4.9}, "rev-vdW-DF2 against r²SCAN+rVV10": {"on_each_member's_sign": {"agree": 2, "disagree": 0}, "on_each_pair's_order": {"agree": 1, "disagree": 0}, "mean_difference": -0.095, "mean_absolute_difference_as_percent_of_the_mean_size": 7.5, "mean_absolute_difference_in_changes_between_members_as_percent_of_their_mean_size": 8.7}, "RPBE against r²SCAN+rVV10": {"on_each_member's_sign": {"agree": 2, "disagree": 0}, "on_each_pair's_order": {"agree": 1, "disagree": 0}, "mean_difference": -0.405, "mean_absolute_difference_as_percent_of_the_mean_size": 32.0, "mean_absolute_difference_in_changes_between_members_as_percent_of_their_mean_size": 4.9}}}, {"quantity": "the reaction energy, in eV", "methods_and_checks": [{"for": ["amorphous SiO₂ with 4.1 OH per nm²"], "about": "Plane-wave PAW DFT on slabs in VASP 6.6.1, with no zero-point terms. A learned potential proposed the structures, r²SCAN+rVV10 converged them, and any other method is a single point on those. This sort of step missed our check against measurements. Against 4 measured apparent activation energies, of silanes with silica's OH and of water with Al–CH₃, with zero-point terms added, r²SCAN+rVV10 was off by 0.27 eV on average (31% of their mean size), and too low in 2. On the same structures the error was 0.26 eV (30%) in HSE06-D3(BJ), 0.28 eV (33%) in rev-vdW-DF2, 0.48 eV (56%) in RPBE. Of 5 differences over 0.3 eV between those cases, r²SCAN+rVV10 had the right sign in 3, and was off by 0.45 eV (55%) on average. One reference was measured in supercritical CO₂, and one is our slope through two measured rates. No barrier of a metal precursor, or on a nitride, was checked. As a rough test of energies, one molecule's ligand exchanges in r²SCAN+rVV10 released this share of a whole cycle's measured heat, which includes the film's condensation: 72% for Al₂O₃. These checks, and any counts of repeated searches, are from calculations in our DFT code, another code. On our DFT code's structures for 81 cases, VASP's barriers and energies differed from that code's by a mean 0.016 eV in r²SCAN+rVV10 (1.4% of their mean size), by 0.009 eV or less in HSE06-D3(BJ) and RPBE (under 1%), and by 0.031 eV in rev-vdW-DF2 (3%). In the 38 quickest of 64 cases that were repeated whole, r²SCAN+rVV10's values differed by a median 0.013 eV (1%). But three of those searches ended with another path or site, and had values up to fourfold, or 1.5 eV, apart. RPBE has no dispersion term, so can put a state that dispersion binds, as it does a large adsorbed molecule, far too high. The methods' agreement is therefore also counted without it. A value “on a cluster” is a hybrid's on the slab, corrected to the named method on a cluster that is cut from it, and so isn't independent of that hybrid's."}, {"for": ["hydroxylated α-Al₂O₃(0001), with 15.3 bridging OH per nm²"], "about": "Plane-wave PAW DFT on slabs in VASP 6.6.1, with no zero-point terms. A learned potential proposed the structures, r²SCAN+rVV10 converged them, and any other method is a single point on those. This sort of step missed our check against measurements. Against 4 measured apparent activation energies, of silanes with silica's OH and of water with Al–CH₃, with zero-point terms added, r²SCAN+rVV10 was off by 0.27 eV on average (31% of their mean size), and too low in 2. On the same structures the error was 0.26 eV (30%) in HSE06-D3(BJ), 0.28 eV (33%) in rev-vdW-DF2, 0.48 eV (56%) in RPBE. Of 5 differences over 0.3 eV between those cases, r²SCAN+rVV10 had the right sign in 3, and was off by 0.45 eV (55%) on average. One reference was measured in supercritical CO₂, and one is our slope through two measured rates. No barrier of a metal precursor, or on a nitride, was checked. As a rough test of energies, one molecule's ligand exchanges in r²SCAN+rVV10 released this share of a whole cycle's measured heat, which includes the film's condensation: 72% for Al₂O₃. These checks, and any counts of repeated searches, are from calculations in our DFT code, another code. On our DFT code's structures for 81 cases, VASP's barriers and energies differed from that code's by a mean 0.016 eV in r²SCAN+rVV10 (1.4% of their mean size), by 0.009 eV or less in HSE06-D3(BJ) and RPBE (under 1%), and by 0.031 eV in rev-vdW-DF2 (3%). In the 38 quickest of 64 cases that were repeated whole, r²SCAN+rVV10's values differed by a median 0.013 eV (1%). But three of those searches ended with another path or site, and had values up to fourfold, or 1.5 eV, apart. RPBE has no dispersion term, so can put a state that dispersion binds, as it does a large adsorbed molecule, far too high. The methods' agreement is therefore also counted without it."}], "members": [{"member": "amorphous SiO₂ with 4.1 OH per nm²", "note": "Its first exchange was kept to paired silanols, and so may be at another site than that exchange's own record has. It lies at whichever site of one amorphous patch its own search chose, so a difference from another member can be that of their sites.", "r²SCAN+rVV10": 1.34, "HSE06-D3(BJ)": 1.36, "rev-vdW-DF2": 1.27, "RPBE": 1.11}, {"member": "hydroxylated α-Al₂O₃(0001), with 15.3 bridging OH per nm²", "r²SCAN+rVV10": 0.64, "HSE06-D3(BJ)": 0.51, "rev-vdW-DF2": 0.57, "RPBE": -0.12}], "agreement": {"margin": 0.03, "all methods but RPBE": {"on_each_member's_sign": {"agree": 2, "disagree": 0}, "on_each_pair's_order": {"agree": 1, "disagree": 0}}, "all methods": {"on_each_member's_sign": {"agree": 1, "disagree": 1}, "on_each_pair's_order": {"agree": 1, "disagree": 0}}, "HSE06-D3(BJ) against r²SCAN+rVV10": {"on_each_member's_sign": {"agree": 2, "disagree": 0}, "on_each_pair's_order": {"agree": 1, "disagree": 0}, "mean_difference": -0.055, "mean_absolute_difference_as_percent_of_the_mean_size": 7.6, "mean_absolute_difference_in_changes_between_members_as_percent_of_their_mean_size": 21.4}, "rev-vdW-DF2 against r²SCAN+rVV10": {"on_each_member's_sign": {"agree": 2, "disagree": 0}, "on_each_pair's_order": {"agree": 1, "disagree": 0}, "mean_difference": -0.07, "mean_absolute_difference_as_percent_of_the_mean_size": 7.1, "mean_absolute_difference_in_changes_between_members_as_percent_of_their_mean_size": 0.0}, "RPBE against r²SCAN+rVV10": {"on_each_member's_sign": {"agree": 1, "disagree": 1}, "on_each_pair's_order": {"agree": 1, "disagree": 0}, "mean_difference": -0.495, "mean_absolute_difference_as_percent_of_the_mean_size": 50.0, "mean_absolute_difference_in_changes_between_members_as_percent_of_their_mean_size": 75.7}}}]}